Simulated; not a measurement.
{"formula": "MnRuPt6", "space_group": "C2/m", "property": "Bader charges", "method": {"name": "r²SCAN, with Bader's analysis of the density", "program": "our DFT code", "known_error": "In our tests on over 100 crystals, our DFT code's and VASP's mean charges of an element differed by 0.01 e in the median, and by about 0.3 e at most, in perchlorates, where our DFT code's match a calculation with all the electrons."}, "notes": ["Sites are numbered by element in the order of the structure's list, and are given only where an element's atoms differ by 0.05 e or more.", "A Bader charge is not an oxidation state: in a salt it's usually smaller, and in an alloy it also counts how the atoms share the space.", "Our own script averages the atoms' charges, and gives any maximum of the density on a bond between two like atoms of a non-metal or metalloid to those atoms.", "Electrons between the atoms, as in an electride, count as an atom's unless the density has a maximum there.", "The values leave out spin–orbit coupling.", "The remaining notes are on the crystal's structure and ground state.", "The magnetic orders were compared without spin–orbit coupling, which is strong on Ru, and can change which is lowest.", "r²SCAN can give a metal moments that are too large, or that the real one lacks, and can choose the wrong order."], "structure": {"cell": {"a": 8.768, "b": 3.915, "c": 7.82, "beta": 116.58}, "sites": [["Mn", "2a", 0, 0, 0], ["Ru", "2c", 0, 0, 0.5], ["Pt", "4i", 0.2509, 0, 0.3751], ["Pt", "4i", 0.2486, 0, 0.8748], ["Pt", "4i", 0.5001, 0, 0.2487]], "relaxed_in": "r²SCAN", "starting_structure": "a calculated one from the Alexandria database"}, "values": {"mean_charges_e": {"Mn": 1.11, "Ru": 0.57, "Pt": -0.28}, "charges_of_unlike_sites_e": {"Pt1": -0.24, "Pt2": -0.32, "Pt3": -0.28}, "mean_basin_volumes_Å3": {"Mn": 9.6, "Ru": 13.2, "Pt": 16.2}}, "ground_state": {"method": "r²SCAN", "program": "our DFT code", "energy_above_hull_meV_per_atom": 63, "magnetic_order": "antiferromagnetic"}, "run_times": {"this_property": ["Our DFT code, r²SCAN single point with Bader charges (32 atoms, 240 k-points, spin-polarised): 8.2 min on 16 vCPUs (Intel Xeon)."]}}